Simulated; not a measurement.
{"material": "Sb on Cd₂SeTe(110)", "family": "semiconductors under one contact", "design": {"semiconductor": "Cd2SeTe", "face": "(110)", "contact": "Sb"}, "name": "Sb on Cd₂SeTe(110)", "semiconductor": "Cd2SeTe", "semiconductor_face": "(110)", "contact": "Sb", "contact_structure": "arsenic type", "contact_space_group": "R-3m", "spin": "none, so any magnetic order is left out", "terminating_element": null, "segregated_element": null, "method": "Periodic cells of alternating semiconductor and contact, each with two interfaces and its own orientation of the contact, which takes the strain. The learned potential PET-MAD chose each cell's endings and arrangement. Our DFT code then relaxed all but the semiconductor's middle in r²SCAN (PAW, 480 eV). A barrier joins r²SCAN's Fermi level to the bulk's HSE06 band edges through the electrostatic potential in that middle, with spin–orbit coupling in the valence edge. It and the interface energy are means of the cell's two interfaces. The interface energy is against the bulk semiconductor and the strained contact, whose strain energy is the learned potential's, at the chemical potentials given, which are in the middle of any range that is left free, and against the pure element for any added atoms. That with no reservoir has each cell at the potentials that favour it least, of those that the two crystals allow with the difference between the two mixed elements held as given. A relaxation has settled once its forces are under 0.12 eV/Å and the next step promises under 0.03 eV, or once they are under 0.35 eV/Å and two steps have gained under 0.03 eV.", "check_against_measurements": {"summary": "The calculated electron barriers were compared with 84 published values, for cleanly laid metals and a few silicides on 16 semiconductors, and their difference between two semiconductors under one contact was 0.42 eV off (root mean square), or 0.38 eV without two partly finished cases. Diamond, SiC, GaN and ZnO were then set aside, as their barriers had been 0.6 to 1.2 eV off in separate checks of changing the contact, and on the other eleven it was 0.30 eV off, against 0.58 eV for predicting none, with barriers that were 0.16 eV too low on average, and nearly 0.4 eV on ZnS, ZnTe and CdTe. The difference between two contacts on one III–V crystal was worse than predicting none, and so was that between two nitrides or other such compounds on Si or Ge. On Ge, counting a later comparison, six of the seven contacts that were calculated under 0.35 eV measure 0.49 to 0.60. The ordered alloys, InAs, GaSb, AlSb, AlP, BP, BAs, BeTe, CdSe, the polar faces of CdS, compound contacts on any of these but Si and Ge, hole barriers, interface energies and the effect of changing the face are unchecked.", "properties": {"electron barrier": {"bar": "missed, with an error in a change of 0.42 eV, against a bar of 0.40 and 1.50 for predicting no change, once two partly finished cases are counted", "least_change_taken_as_resolved": "0.45 eV"}}, "failed": {"a barrier's change between two contacts on one III–V crystal": "an error in a change of 0.22 eV, against a bar of 0.40 and 0.17 for predicting no change", "a barrier's change between two nitrides or other such compounds on Si or Ge": "an error in a change of 0.36 eV, against a bar of 0.40 and 0.26 for predicting no change"}}, "notes": ["every interface is clean and at 0 K; the search lets the outer 3 to 4 Å of each crystal mix, which for a reactive metal can take up most or all of the contact, as that may be only 11 Å thick", "the search is short and can miss the lowest arrangement, and the barriers have no image lowering or band bending", "the k-mesh is shifted to leave out the zone's centre, so states at a band's very edge aren't sampled; a negative barrier means that the Fermi level lies in the band, and its size is rough", "VASP supplied the band edges' small steps from the k-mesh to the true extrema, and the spin–orbit shift", "the two mixed elements' chemical potentials differ as the energies of formation of CdSe and CdTe do, or as nearly as the contact allows", "Cd₂SeTe is an ordered crystal, which stands for the alloy with equal parts", "a parent compound's calculated gap is 0.2 to 0.4 eV too narrow, so this crystal's is probably narrower than the real alloy's"], "caution": "Some of these results are doubtful; see the notes after them.", "electron_barrier_eV": 0.12, "hole_barrier_eV": 0.98, "hse06_band_gap_eV": 1.1, "interface_energy_J_per_m2": 0.55, "interface_energy_with_no_reservoir_J_per_m2": 0.56, "values_are": "means over the cells", "cells_without_a_result": 0, "barrier_standard_error_eV": 0.15, "barrier_standard_error_is": "from these cells' scatter", "chemical_potentials_against_the_elements_eV": {"Cd": -0.55, "Se": -0.95, "Te": -0.55, "Sb": 0.0}, "cells": [{"contact_face": "(01-12)", "contact_strains_percent": [-2.3, -2.9], "area_angstrom2": 113.9, "formula": "Cd52Sb60Se24Te28", "electron_barrier_eV": -0.3, "hole_barrier_eV": 1.4, "interface_energy_J_per_m2": 0.48, "k_mesh": [4, 2, 1], "largest_force_eV_per_angstrom": 0.067, "relaxation_settled": true, "thickest_mixed_layer_angstrom": 0.0, "contact_atoms": 60, "contact_atoms_over_3.6_angstrom_from_the_semiconductors": 60, "structure_from_the_learned_potential": {"lattice_angstrom": [[9.002, 0.0, 0.0], [0.0, 12.648, 0.0], [2.791, 4.472, 46.6]], "species": ["Sb", "Sb", "Sb", "Sb", "Sb", "Sb", "Sb", "Sb", "Sb", "Sb", "Sb", "Sb", "Te", "Te", "Te", "Te", "Cd", "Cd", "Cd", "Cd", "Cd", "Cd", "Cd", "Cd", "Se", "Se", "Se", "Se", "Te", "Te", "Te", "Te", "Cd", "Cd", "Cd", "Cd", "Se", "Cd", "Se", "Cd", "Se", "Cd", "Se", "Cd", "Cd", "Te", "Cd", "Te", "Cd", "Te", "Cd", "Te", "Se", "Cd", "Se", "Cd", "Se", "Cd", "Se", "Cd", "Cd", "Te", "Cd", "Te", "Cd", "Te", "Cd", "Te", "Se", "Cd", "Se", "Cd", "Se", "Cd", "Se", "Cd", "Cd", "Te", "Cd", "Te", "Cd", "Te", "Cd", "Te", "Se", "Cd", "Se", "Cd", "Se", "Cd", "Se", "Cd", "Cd", "Cd", "Cd", "Cd", "Te", "Te", "Te", "Te", "Se", "Se", "Se", "Se", "Cd", "Cd", "Cd", "Cd", "Cd", "Cd", "Cd", "Cd", "Te", "Te", "Te", "Te", "Sb", "Sb", "Sb", "Sb", "Sb", "Sb", "Sb", "Sb", "Sb", "Sb", "Sb", "Sb", "Sb", "Sb", "Sb", "Sb", "Sb", "Sb", "Sb", "Sb", "Sb", "Sb", "Sb", "Sb", "Sb", "Sb", "Sb", "Sb", "Sb", "Sb", "Sb", "Sb", "Sb", "Sb", "Sb", "Sb", "Sb", "Sb", "Sb", "Sb", "Sb", "Sb", "Sb", "Sb", "Sb", "Sb", "Sb", "Sb"], "cartesian_positions_angstrom": [[6.278, 5.866, -17.13], [1.778, 5.866, -17.13], [6.291, 10.088, -17.157], [1.791, 10.088, -17.157], [6.301, 1.645, -17.204], [1.8, 1.645, -17.204], [-0.152, 7.98, -17.141], [4.348, 7.98, -17.141], [4.358, 3.749, -17.098], [-0.143, 3.749, -17.098], [4.374, 12.194, -16.996], [-0.126, 12.194, -16.996], [2.24, 1.739, -13.749], [6.741, 1.739, -13.748], [2.248, 8.045, -13.747], [6.749, 8.045, -13.747], [4.492, 0.334, -12.948], [8.993, 0.334, -12.948], [4.501, 6.706, -12.847], [0.0, 6.706, -12.847], [2.234, 9.585, -11.392], [6.735, 9.585, -11.392], [2.23, 3.264, -11.376], [6.731, 3.264, -11.376], [4.486, 11.065, -11.184], [8.986, 11.065, -11.184], [4.483, 4.736, -11.148], [8.984, 4.736, -11.148], [6.748, 7.932, -9.068], [2.247, 7.932, -9.068], [2.248, 1.597, -9.07], [6.748, 1.597, -9.07], [4.5, 12.555, -8.914], [-0.001, 12.555, -8.914], [4.499, 6.242, -8.891], [-0.001, 6.242, -8.891], [8.993, 11.044, -6.734], [6.742, 9.565, -6.764], [8.993, 4.714, -6.728], [6.742, 3.234, -6.769], [4.492, 11.044, -6.734], [2.241, 9.565, -6.764], [4.492, 4.714, -6.728], [2.241, 3.234, -6.769], [9.002, 12.537, -4.5], [6.751, 7.905, -4.5], [9.002, 6.213, -4.5], [6.751, 1.58, -4.5], [4.501, 12.537, -4.5], [2.25, 7.905, -4.5], [4.501, 6.213, -4.5], [2.25, 1.58, -4.5], [9.002, 11.068, -2.25], [6.751, 9.598, -2.25], [9.002, 4.744, -2.25], [6.751, 3.273, -2.25], [4.501, 11.068, -2.25], [2.25, 9.598, -2.25], [4.501, 4.744, -2.25], [2.25, 3.273, -2.25], [9.002, 12.537, 0.0], [6.751, 7.905, 0.0], [9.002, 6.213, 0.0], [6.751, 1.58, 0.0], [4.501, 12.537, 0.0], [2.25, 7.905, 0.0], [4.501, 6.213, 0.0], [2.25, 1.58, 0.0], [9.002, 11.068, 2.25], [6.751, 9.598, 2.25], [9.002, 4.744, 2.25], [6.751, 3.273, 2.25], [4.501, 11.068, 2.25], [2.25, 9.598, 2.25], [4.501, 4.744, 2.25], [2.25, 3.273, 2.25], [9.002, 12.537, 4.5], [6.751, 7.905, 4.5], [9.002, 6.213, 4.5], [6.751, 1.58, 4.5], [4.501, 12.537, 4.5], [2.25, 7.905, 4.5], [4.501, 6.213, 4.5], [2.25, 1.58, 4.5], [8.996, 11.036, 6.724], [6.746, 9.556, 6.772], [8.996, 4.716, 6.727], [6.746, 3.237, 6.768], [4.495, 11.036, 6.724], [2.245, 9.556, 6.772], [4.495, 4.716, 6.727], [2.245, 3.237, 6.768], [-0.002, 12.568, 8.881], [4.498, 12.568, 8.881], [-0.001, 6.24, 8.892], [4.5, 6.24, 8.892], [2.248, 7.928, 9.079], [6.748, 7.928, 9.079], [2.246, 1.607, 9.072], [6.747, 1.607, 9.072], [8.987, 11.072, 11.145], [4.486, 11.072, 11.145], [4.487, 4.739, 11.154], [8.988, 4.739, 11.154], [6.736, 9.609, 11.387], [2.236, 9.609, 11.387], [6.738, 3.268, 11.395], [2.237, 3.268, 11.395], [8.984, 0.399, 12.84], [4.484, 0.399, 12.84], [8.973, 6.695, 12.868], [4.473, 6.695, 12.868], [6.735, 1.729, 13.752], [6.723, 8.055, 13.741], [2.234, 1.729, 13.752], [2.222, 8.055, 13.741], [8.927, 6.143, 17.118], [4.426, 6.143, 17.118], [4.435, 10.347, 17.143], [8.936, 10.347, 17.143], [8.947, 1.917, 17.187], [4.446, 1.917, 17.187], [2.49, 8.251, 17.26], [6.991, 8.251, 17.26], [2.502, 4.025, 17.228], [2.511, 12.459, 17.21], [7.011, 12.459, 17.21], [7.002, 4.025, 17.228], [4.754, 10.346, 20.133], [9.255, 10.346, 20.133], [4.762, 1.914, 20.133], [9.263, 1.914, 20.134], [4.759, 6.13, 20.115], [9.26, 6.13, 20.115], [6.722, 8.241, 20.2], [2.221, 8.241, 20.2], [6.729, 12.45, 20.164], [2.228, 12.45, 20.164], [6.731, 4.026, 20.152], [2.23, 4.026, 20.152], [7.095, 12.457, 23.325], [2.594, 12.457, 23.325], [7.085, 4.022, 23.404], [2.584, 4.022, 23.404], [7.097, 8.244, 23.361], [2.596, 8.244, 23.361], [9.004, 10.351, 23.312], [4.503, 10.351, 23.312], [8.995, 1.921, 23.325], [4.494, 1.921, 23.325], [8.996, 6.126, 23.28], [4.495, 6.126, 23.28], [9.354, 1.917, 26.497], [4.853, 1.917, 26.497], [9.358, 6.118, 26.458], [4.858, 6.118, 26.458], [9.352, 10.34, 26.516], [4.851, 10.34, 26.516], [2.316, 12.452, 26.518], [6.817, 12.452, 26.518], [2.325, 4.021, 26.541], [6.826, 4.021, 26.541], [2.318, 8.232, 26.532], [6.818, 8.232, 26.533]]}, "structure_relaxed_in_r2scan": {"lattice_angstrom": [[9.002, 0.0, 0.0], [0.0, 12.648, 0.0], [2.842, 4.473, 46.608]], "species": ["Sb", "Sb", "Sb", "Sb", "Sb", "Sb", "Sb", "Sb", "Sb", "Sb", "Sb", "Sb", "Te", "Te", "Te", "Te", "Cd", "Cd", "Cd", "Cd", "Cd", "Cd", "Cd", "Cd", "Se", "Se", "Se", "Se", "Te", "Te", "Te", "Te", "Cd", "Cd", "Cd", "Cd", "Se", "Cd", "Se", "Cd", "Se", "Cd", "Se", "Cd", "Cd", "Te", "Cd", "Te", "Cd", "Te", "Cd", "Te", "Se", "Cd", "Se", "Cd", "Se", "Cd", "Se", "Cd", "Cd", "Te", "Cd", "Te", "Cd", "Te", "Cd", "Te", "Se", "Cd", "Se", "Cd", "Se", "Cd", "Se", "Cd", "Cd", "Te", "Cd", "Te", "Cd", "Te", "Cd", "Te", "Se", "Cd", "Se", "Cd", "Se", "Cd", "Se", "Cd", "Cd", "Cd", "Cd", "Cd", "Te", "Te", "Te", "Te", "Se", "Se", "Se", "Se", "Cd", "Cd", "Cd", "Cd", "Cd", "Cd", "Cd", "Cd", "Te", "Te", "Te", "Te", "Sb", "Sb", "Sb", "Sb", "Sb", "Sb", "Sb", "Sb", "Sb", "Sb", "Sb", "Sb", "Sb", "Sb", "Sb", "Sb", "Sb", "Sb", "Sb", "Sb", "Sb", "Sb", "Sb", "Sb", "Sb", "Sb", "Sb", "Sb", "Sb", "Sb", "Sb", "Sb", "Sb", "Sb", "Sb", "Sb", "Sb", "Sb", "Sb", "Sb", "Sb", "Sb", "Sb", "Sb", "Sb", "Sb", "Sb", "Sb"], "cartesian_positions_angstrom": [[6.249, 5.864, -17.204], [1.748, 5.864, -17.204], [6.258, 10.091, -17.228], [1.757, 10.091, -17.228], [6.284, 1.656, -17.321], [1.784, 1.656, -17.321], [-0.158, 7.982, -17.205], [4.343, 7.982, -17.205], [4.361, 3.749, -17.111], [-0.14, 3.749, -17.111], [4.369, 12.206, -17.09], [-0.132, 12.205, -17.09], [2.255, 1.741, -13.714], [6.755, 1.741, -13.714], [2.256, 8.013, -13.725], [6.756, 8.013, -13.725], [4.502, 0.356, -12.902], [9.002, 0.356, -12.902], [4.505, 6.692, -12.815], [0.004, 6.692, -12.815], [2.251, 9.587, -11.408], [6.752, 9.587, -11.408], [2.258, 3.261, -11.368], [6.758, 3.261, -11.368], [4.502, 11.056, -11.156], [9.003, 11.056, -11.156], [4.507, 4.724, -11.107], [9.008, 4.724, -11.107], [6.75, 7.936, -9.055], [2.249, 7.936, -9.055], [2.248, 1.591, -9.043], [6.749, 1.591, -9.043], [4.498, 12.545, -8.912], [-0.002, 12.545, -8.912], [4.499, 6.242, -8.887], [-0.002, 6.242, -8.887], [8.998, 11.044, -6.714], [6.747, 9.577, -6.774], [8.998, 4.718, -6.709], [6.747, 3.248, -6.775], [4.497, 11.044, -6.714], [2.246, 9.577, -6.774], [4.497, 4.718, -6.709], [2.246, 3.248, -6.775], [9.002, 12.537, -4.5], [6.751, 7.905, -4.5], [9.002, 6.213, -4.5], [6.751, 1.58, -4.5], [4.501, 12.537, -4.5], [2.25, 7.905, -4.5], [4.501, 6.213, -4.5], [2.25, 1.58, -4.5], [9.002, 11.068, -2.25], [6.751, 9.598, -2.25], [9.002, 4.744, -2.25], [6.751, 3.273, -2.25], [4.501, 11.068, -2.25], [2.25, 9.598, -2.25], [4.501, 4.744, -2.25], [2.25, 3.273, -2.25], [9.002, 12.537, 0.0], [6.751, 7.905, 0.0], [9.002, 6.213, 0.0], [6.751, 1.58, 0.0], [4.501, 12.537, 0.0], [2.25, 7.905, 0.0], [4.501, 6.213, 0.0], [2.25, 1.58, 0.0], [9.002, 11.068, 2.25], [6.751, 9.598, 2.25], [9.002, 4.744, 2.25], [6.751, 3.273, 2.25], [4.501, 11.068, 2.25], [2.25, 9.598, 2.25], [4.501, 4.744, 2.25], [2.25, 3.273, 2.25], [9.002, 12.537, 4.5], [6.751, 7.905, 4.5], [9.002, 6.213, 4.5], [6.751, 1.58, 4.5], [4.501, 12.537, 4.5], [2.25, 7.905, 4.5], [4.501, 6.213, 4.5], [2.25, 1.58, 4.5], [8.994, 11.043, 6.71], [6.744, 9.574, 6.774], [8.994, 4.72, 6.713], [6.743, 3.252, 6.774], [4.493, 11.043, 6.71], [2.243, 9.574, 6.774], [4.493, 4.72, 6.713], [2.243, 3.252, 6.774], [-0.013, 12.57, 8.884], [4.488, 12.57, 8.884], [-0.011, 6.231, 8.903], [4.49, 6.231, 8.903], [2.238, 7.925, 9.048], [6.739, 7.925, 9.048], [2.237, 1.615, 9.057], [6.737, 1.615, 9.057], [8.967, 11.067, 11.115], [4.466, 11.067, 11.115], [4.469, 4.739, 11.147], [8.97, 4.739, 11.147], [6.714, 9.602, 11.373], [2.214, 9.602, 11.373], [6.719, 3.271, 11.408], [2.218, 3.271, 11.408], [8.964, 0.392, 12.821], [4.463, 0.392, 12.821], [8.96, 6.701, 12.874], [4.46, 6.701, 12.874], [6.712, 1.713, 13.738], [6.707, 8.069, 13.711], [2.211, 1.713, 13.738], [2.207, 8.069, 13.711], [8.9, 6.136, 17.132], [4.4, 6.136, 17.132], [4.417, 10.334, 17.2], [8.918, 10.334, 17.2], [8.925, 1.914, 17.246], [4.424, 1.914, 17.246], [2.493, 8.232, 17.362], [6.994, 8.232, 17.362], [2.509, 4.025, 17.28], [2.522, 12.451, 17.272], [7.022, 12.451, 17.272], [7.01, 4.025, 17.28], [4.766, 10.341, 20.146], [9.266, 10.341, 20.146], [4.758, 1.916, 20.168], [9.259, 1.916, 20.168], [4.759, 6.133, 20.135], [9.259, 6.133, 20.135], [6.745, 8.232, 20.237], [2.244, 8.232, 20.237], [6.741, 12.455, 20.189], [2.24, 12.455, 20.189], [6.736, 4.027, 20.187], [2.235, 4.027, 20.186], [7.099, 12.449, 23.328], [2.598, 12.449, 23.328], [7.096, 4.021, 23.387], [2.596, 4.021, 23.387], [7.1, 8.234, 23.406], [2.599, 8.234, 23.406], [9.012, 10.34, 23.322], [4.512, 10.34, 23.322], [9.007, 1.913, 23.318], [4.507, 1.913, 23.318], [9.01, 6.126, 23.23], [4.51, 6.126, 23.23], [9.361, 1.912, 26.469], [4.86, 1.912, 26.469], [9.358, 6.126, 26.416], [4.857, 6.126, 26.416], [9.366, 10.338, 26.481], [4.865, 10.338, 26.481], [2.343, 12.451, 26.487], [6.844, 12.451, 26.487], [2.334, 4.022, 26.525], [6.835, 4.022, 26.525], [2.344, 8.228, 26.52], [6.845, 8.228, 26.52]]}}, {"contact_face": "(11-20)", "contact_strains_percent": [3.2, -5.1], "area_angstrom2": 56.9, "formula": "Cd26Sb21Se12Te14", "electron_barrier_eV": 0.1, "hole_barrier_eV": 0.99, "interface_energy_J_per_m2": 0.59, "rough_electron_barriers_at_the_semiconductors_upper_and_lower_faces_from_the_field_in_its_middle_eV": [-0.19, 0.4], "k_mesh": [4, 4, 1], "largest_force_eV_per_angstrom": 0.084, "relaxation_settled": true, "thickest_mixed_layer_angstrom": 0.0, "contact_atoms": 21, "contact_atoms_over_3.6_angstrom_from_the_semiconductors": 15, "structure_from_the_learned_potential": {"lattice_angstrom": [[4.501, 6.324, 0.0], [-4.501, 6.324, 0.0], [0.532, -2.642, 41.336]], "species": ["Sb", "Sb", "Sb", "Sb", "Te", "Te", "Cd", "Cd", "Cd", "Cd", "Se", "Se", "Te", "Te", "Cd", "Cd", "Se", "Cd", "Se", "Cd", "Cd", "Te", "Cd", "Te", "Se", "Cd", "Se", "Cd", "Cd", "Te", "Cd", "Te", "Se", "Cd", "Se", "Cd", "Cd", "Te", "Cd", "Te", "Se", "Cd", "Se", "Cd", "Cd", "Cd", "Te", "Te", "Se", "Se", "Cd", "Cd", "Cd", "Cd", "Te", "Te", "Sb", "Sb", "Sb", "Sb", "Sb", "Sb", "Sb", "Sb", "Sb", "Sb", "Sb", "Sb", "Sb", "Sb", "Sb", "Sb", "Sb"], "cartesian_positions_angstrom": [[-0.232, 2.269, -16.35], [-0.186, 8.589, -16.335], [4.306, 5.74, -16.184], [-0.154, 5.73, -16.19], [-2.274, 8.019, -13.655], [2.242, 8.047, -13.659], [-0.019, 0.02, -13.246], [-0.007, 6.344, -13.272], [-2.234, 3.266, -11.322], [2.254, 3.237, -11.325], [0.014, 4.736, -11.191], [-0.002, 11.044, -11.184], [-2.249, 7.908, -9.03], [2.257, 7.917, -9.038], [0.008, 6.231, -8.95], [0.002, 12.548, -8.948], [-0.002, 11.05, -6.735], [2.248, 3.25, -6.761], [-0.001, 4.73, -6.737], [-2.25, 3.251, -6.762], [0.0, 12.537, -4.5], [-2.25, 7.905, -4.5], [0.0, 6.213, -4.5], [2.25, 7.905, -4.5], [0.0, 11.068, -2.25], [2.25, 3.273, -2.25], [0.0, 4.744, -2.25], [-2.25, 3.273, -2.25], [0.0, 12.537, 0.0], [-2.25, 7.905, 0.0], [0.0, 6.213, 0.0], [2.25, 7.905, 0.0], [0.0, 11.068, 2.25], [2.25, 3.273, 2.25], [0.0, 4.744, 2.25], [-2.25, 3.273, 2.25], [0.0, 12.537, 4.5], [-2.25, 7.905, 4.5], [0.0, 6.213, 4.5], [2.25, 7.905, 4.5], [-0.0, 11.028, 6.711], [2.225, 3.252, 6.753], [-0.029, 4.734, 6.762], [-2.253, 3.233, 6.761], [4.55, 6.25, 8.845], [-0.088, 6.219, 8.98], [-2.259, 7.994, 9.09], [2.221, 7.834, 9.013], [0.096, 11.142, 11.137], [-0.075, 4.692, 11.234], [2.309, 3.403, 11.368], [-2.292, 3.131, 11.279], [-4.333, 6.842, 12.824], [-0.645, 5.778, 13.562], [-2.091, 8.173, 13.736], [-2.136, 1.838, 13.871], [2.479, 5.237, 14.438], [0.226, 8.839, 16.658], [0.154, -0.949, 16.351], [0.25, 2.499, 16.599], [0.197, 5.332, 16.222], [2.434, 2.43, 18.612], [-2.019, 2.398, 18.561], [-1.963, 5.849, 18.739], [2.664, 5.8, 18.614], [0.203, 5.715, 20.666], [0.289, -0.621, 20.635], [0.344, 2.891, 20.946], [0.378, 9.19, 20.935], [2.548, 2.719, 23.111], [-1.983, 2.734, 23.159], [-1.854, 6.138, 23.104], [2.592, 6.159, 23.118]]}, "structure_relaxed_in_r2scan": {"lattice_angstrom": [[4.501, 6.324, 0.0], [-4.501, 6.324, 0.0], [0.539, -2.648, 41.378]], "species": ["Sb", "Sb", "Sb", "Sb", "Te", "Te", "Cd", "Cd", "Cd", "Cd", "Se", "Se", "Te", "Te", "Cd", "Cd", "Se", "Cd", "Se", "Cd", "Cd", "Te", "Cd", "Te", "Se", "Cd", "Se", "Cd", "Cd", "Te", "Cd", "Te", "Se", "Cd", "Se", "Cd", "Cd", "Te", "Cd", "Te", "Se", "Cd", "Se", "Cd", "Cd", "Cd", "Te", "Te", "Se", "Se", "Cd", "Cd", "Cd", "Cd", "Te", "Te", "Sb", "Sb", "Sb", "Sb", "Sb", "Sb", "Sb", "Sb", "Sb", "Sb", "Sb", "Sb", "Sb", "Sb", "Sb", "Sb", "Sb"], "cartesian_positions_angstrom": [[-0.202, 2.284, -16.391], [-0.189, 8.566, -16.362], [4.333, 5.761, -16.273], [-0.125, 5.723, -16.206], [-2.278, 7.988, -13.63], [2.227, 8.043, -13.637], [-0.039, 0.044, -13.218], [-0.004, 6.34, -13.246], [-2.241, 3.264, -11.322], [2.243, 3.222, -11.32], [0.011, 4.725, -11.161], [-0.014, 11.035, -11.17], [-2.254, 7.904, -9.01], [2.252, 7.92, -9.023], [0.005, 6.225, -8.949], [-0.007, 12.538, -8.956], [-0.001, 11.056, -6.722], [2.249, 3.263, -6.769], [0.001, 4.734, -6.721], [-2.249, 3.263, -6.77], [0.0, 12.537, -4.5], [-2.25, 7.905, -4.5], [0.0, 6.213, -4.5], [2.25, 7.905, -4.5], [0.0, 11.068, -2.25], [2.25, 3.273, -2.25], [0.0, 4.744, -2.25], [-2.25, 3.273, -2.25], [0.0, 12.537, 0.0], [-2.25, 7.905, 0.0], [0.0, 6.213, 0.0], [2.25, 7.905, 0.0], [0.0, 11.068, 2.25], [2.25, 3.273, 2.25], [0.0, 4.744, 2.25], [-2.25, 3.273, 2.25], [0.0, 12.537, 4.5], [-2.25, 7.905, 4.5], [0.0, 6.213, 4.5], [2.25, 7.905, 4.5], [0.003, 11.029, 6.698], [2.228, 3.262, 6.752], [-0.026, 4.731, 6.742], [-2.252, 3.24, 6.763], [4.551, 6.222, 8.86], [-0.094, 6.189, 8.981], [-2.259, 7.982, 9.059], [2.219, 7.811, 8.979], [0.098, 11.102, 11.115], [-0.071, 4.65, 11.18], [2.315, 3.356, 11.362], [-2.289, 3.086, 11.267], [-4.338, 6.828, 12.797], [-0.51, 5.827, 13.504], [-2.088, 8.127, 13.694], [-2.149, 1.806, 13.834], [2.482, 5.261, 14.503], [0.224, 8.918, 16.718], [0.12, -0.9, 16.464], [0.227, 2.545, 16.638], [0.152, 5.36, 16.245], [2.413, 2.487, 18.619], [-2.0, 2.468, 18.629], [-1.957, 5.859, 18.754], [2.627, 5.809, 18.656], [0.22, 5.71, 20.651], [0.284, -0.65, 20.644], [0.318, 2.908, 20.923], [0.384, 9.171, 20.941], [2.561, 2.736, 23.175], [-1.973, 2.743, 23.103], [-1.868, 6.136, 23.136], [2.598, 6.144, 23.152]]}}, {"contact_face": "(11-20)", "contact_strains_percent": [3.2, -5.1], "area_angstrom2": 85.4, "formula": "Cd39Sb38Se18Te22", "electron_barrier_eV": 0.32, "hole_barrier_eV": 0.78, "interface_energy_J_per_m2": 0.56, "k_mesh": [4, 2, 1], "largest_force_eV_per_angstrom": 0.065, "relaxation_settled": true, "thickest_mixed_layer_angstrom": 0.6, "contact_atoms": 38, "contact_atoms_over_3.6_angstrom_from_the_semiconductors": 31, "structure_from_the_learned_potential": {"lattice_angstrom": [[4.501, 6.324, 0.0], [-9.002, 6.324, 0.0], [0.326, -6.957, 45.394]], "species": ["Sb", "Sb", "Sb", "Sb", "Sb", "Sb", "Sb", "Sb", "Sb", "Sb", "Sb", "Te", "Sb", "Cd", "Te", "Cd", "Te", "Te", "Cd", "Cd", "Cd", "Se", "Se", "Cd", "Se", "Te", "Te", "Te", "Cd", "Cd", "Cd", "Se", "Cd", "Se", "Cd", "Se", "Cd", "Cd", "Te", "Cd", "Te", "Cd", "Te", "Se", "Cd", "Se", "Cd", "Se", "Cd", "Cd", "Te", "Cd", "Te", "Cd", "Te", "Se", "Cd", "Se", "Cd", "Se", "Cd", "Cd", "Te", "Cd", "Te", "Cd", "Te", "Se", "Cd", "Se", "Cd", "Se", "Cd", "Cd", "Cd", "Cd", "Te", "Te", "Te", "Se", "Se", "Cd", "Se", "Cd", "Cd", "Cd", "Cd", "Cd", "Te", "Te", "Te", "Sb", "Sb", "Sb", "Sb", "Sb", "Sb", "Sb", "Sb", "Sb", "Sb", "Sb", "Sb", "Sb", "Sb", "Sb", "Sb", "Sb", "Sb", "Sb", "Sb", "Sb", "Sb", "Sb", "Sb", "Sb", "Sb"], "cartesian_positions_angstrom": [[-0.306, 3.882, -19.452], [-1.809, 8.095, -19.4], [2.445, 4.732, -19.478], [-3.401, 12.387, -19.523], [0.784, 9.256, -19.478], [-5.163, 6.882, -19.476], [1.159, 0.797, -16.837], [0.213, 5.058, -16.176], [-6.39, 9.992, -16.794], [-1.146, 2.602, -16.853], [-2.2, 9.302, -16.066], [-4.548, 4.712, -15.967], [-4.286, 11.196, -15.342], [0.193, 6.053, -13.49], [-2.219, 7.804, -13.535], [-4.687, 6.208, -13.547], [-6.745, 8.117, -13.624], [2.273, 7.987, -13.746], [-8.983, 6.58, -12.896], [-2.217, 9.598, -11.31], [-2.274, 3.24, -11.414], [-0.006, 4.717, -11.209], [-4.5, 4.763, -11.286], [2.271, 3.268, -11.252], [-4.464, 11.052, -11.046], [-6.732, 7.907, -8.994], [-2.248, 1.609, -9.076], [-2.246, 7.896, -9.054], [0.02, 6.224, -8.978], [-4.498, 6.196, -8.998], [-8.997, 6.26, -8.842], [-4.5, 4.73, -6.754], [-2.234, 9.56, -6.772], [-4.494, 11.03, -6.696], [2.24, 3.266, -6.742], [-0.007, 4.737, -6.749], [-2.254, 3.242, -6.774], [-4.501, 6.213, -4.5], [-2.25, 7.905, -4.5], [-4.501, 12.537, -4.5], [-6.751, 7.905, -4.5], [0.0, 6.213, -4.5], [2.25, 7.905, -4.5], [-4.501, 4.744, -2.25], [-2.25, 9.598, -2.25], [-4.501, 11.068, -2.25], [2.25, 3.273, -2.25], [0.0, 4.744, -2.25], [-2.25, 3.273, -2.25], [-4.501, 6.213, 0.0], [-2.25, 7.905, 0.0], [-4.501, 12.537, 0.0], [-6.751, 7.905, 0.0], [0.0, 6.213, 0.0], [2.25, 7.905, 0.0], [-4.501, 4.744, 2.25], [-2.25, 9.598, 2.25], [-4.501, 11.068, 2.25], [2.25, 3.273, 2.25], [0.0, 4.744, 2.25], [-2.25, 3.273, 2.25], [-4.501, 6.213, 4.5], [-2.25, 7.905, 4.5], [-4.501, 12.537, 4.5], [-6.751, 7.905, 4.5], [0.0, 6.213, 4.5], [2.25, 7.905, 4.5], [-4.512, 4.707, 6.716], [-2.26, 9.542, 6.795], [-4.509, 11.024, 6.714], [2.233, 3.232, 6.78], [-0.006, 4.73, 6.725], [-2.248, 3.247, 6.766], [-0.001, 6.262, 8.904], [-4.52, 6.237, 8.887], [-4.496, 12.516, 8.911], [-6.773, 7.914, 9.067], [-2.23, 1.59, 9.039], [-2.268, 7.925, 9.109], [0.021, 4.773, 11.148], [-4.531, 11.025, 11.162], [2.219, 3.227, 11.412], [-4.533, 4.697, 11.113], [-2.229, 3.302, 11.302], [-2.279, 9.545, 11.485], [-4.435, 6.623, 12.85], [4.372, 6.55, 13.025], [0.006, 6.526, 13.121], [-6.761, 7.886, 13.697], [-2.308, 1.883, 13.714], [-2.266, 8.0, 13.859], [0.577, 4.381, 15.331], [-5.664, 11.448, 15.453], [2.921, 7.342, 17.272], [-7.954, 8.454, 17.222], [-4.674, 9.599, 17.422], [-2.001, 10.583, 17.318], [-0.334, 6.217, 17.372], [-3.091, 5.374, 17.299], [0.596, 4.291, 19.352], [-1.029, 8.789, 19.453], [-6.829, 6.28, 19.505], [-4.026, 7.152, 19.485], [-5.623, 11.548, 19.374], [-2.741, 3.359, 19.37], [2.942, 7.464, 21.705], [-3.051, 5.319, 21.558], [-4.608, 9.622, 21.669], [-1.928, 10.574, 21.611], [-7.844, 8.364, 21.681], [-0.379, 6.278, 21.515], [0.618, 4.431, 23.797], [-0.752, 8.346, 23.974], [-6.954, 6.699, 23.968], [-4.164, 7.514, 23.948], [-5.608, 11.69, 23.762], [-2.478, 2.894, 23.935]]}, "structure_relaxed_in_r2scan": {"lattice_angstrom": [[4.501, 6.324, 0.0], [-9.002, 6.324, 0.0], [0.344, -7.012, 45.422]], "species": ["Sb", "Sb", "Sb", "Sb", "Sb", "Sb", "Sb", "Sb", "Sb", "Sb", "Sb", "Te", "Sb", "Cd", "Te", "Cd", "Te", "Te", "Cd", "Cd", "Cd", "Se", "Se", "Cd", "Se", "Te", "Te", "Te", "Cd", "Cd", "Cd", "Se", "Cd", "Se", "Cd", "Se", "Cd", "Cd", "Te", "Cd", "Te", "Cd", "Te", "Se", "Cd", "Se", "Cd", "Se", "Cd", "Cd", "Te", "Cd", "Te", "Cd", "Te", "Se", "Cd", "Se", "Cd", "Se", "Cd", "Cd", "Te", "Cd", "Te", "Cd", "Te", "Se", "Cd", "Se", "Cd", "Se", "Cd", "Cd", "Cd", "Cd", "Te", "Te", "Te", "Se", "Se", "Cd", "Se", "Cd", "Cd", "Cd", "Cd", "Cd", "Te", "Te", "Te", "Sb", "Sb", "Sb", "Sb", "Sb", "Sb", "Sb", "Sb", "Sb", "Sb", "Sb", "Sb", "Sb", "Sb", "Sb", "Sb", "Sb", "Sb", "Sb", "Sb", "Sb", "Sb", "Sb", "Sb", "Sb", "Sb"], "cartesian_positions_angstrom": [[-0.316, 3.854, -19.421], [-1.802, 8.083, -19.411], [2.419, 4.747, -19.481], [-3.416, 12.436, -19.55], [0.738, 9.266, -19.517], [-5.195, 6.935, -19.515], [1.27, 0.728, -16.782], [0.197, 5.014, -16.203], [-6.386, 9.969, -16.809], [-1.062, 2.481, -16.863], [-2.244, 9.329, -16.007], [-4.554, 4.672, -15.912], [-4.344, 11.193, -15.31], [0.215, 6.027, -13.516], [-2.205, 7.815, -13.538], [-4.686, 6.216, -13.532], [-6.747, 8.118, -13.63], [2.264, 7.987, -13.721], [-8.994, 6.569, -12.886], [-2.208, 9.616, -11.309], [-2.272, 3.247, -11.411], [-0.01, 4.725, -11.207], [-4.493, 4.773, -11.265], [2.268, 3.292, -11.266], [-4.463, 11.049, -11.021], [-6.736, 7.916, -9.0], [-2.249, 1.613, -9.065], [-2.243, 7.898, -9.052], [0.02, 6.219, -8.981], [-4.499, 6.201, -8.994], [-9.0, 6.258, -8.836], [-4.499, 4.737, -6.747], [-2.232, 9.569, -6.781], [-4.492, 11.03, -6.686], [2.239, 3.272, -6.752], [-0.005, 4.741, -6.742], [-2.254, 3.256, -6.778], [-4.501, 6.213, -4.5], [-2.25, 7.905, -4.5], [-4.501, 12.537, -4.5], [-6.751, 7.905, -4.5], [0.0, 6.213, -4.5], [2.25, 7.905, -4.5], [-4.501, 4.744, -2.25], [-2.25, 9.598, -2.25], [-4.501, 11.068, -2.25], [2.25, 3.273, -2.25], [0.0, 4.744, -2.25], [-2.25, 3.273, -2.25], [-4.501, 6.213, 0.0], [-2.25, 7.905, 0.0], [-4.501, 12.537, 0.0], [-6.751, 7.905, 0.0], [0.0, 6.213, 0.0], [2.25, 7.905, 0.0], [-4.501, 4.744, 2.25], [-2.25, 9.598, 2.25], [-4.501, 11.068, 2.25], [2.25, 3.273, 2.25], [0.0, 4.744, 2.25], [-2.25, 3.273, 2.25], [-4.501, 6.213, 4.5], [-2.25, 7.905, 4.5], [-4.501, 12.537, 4.5], [-6.751, 7.905, 4.5], [0.0, 6.213, 4.5], [2.25, 7.905, 4.5], [-4.511, 4.71, 6.708], [-2.262, 9.555, 6.789], [-4.508, 11.031, 6.711], [2.234, 3.248, 6.773], [-0.004, 4.735, 6.718], [-2.247, 3.261, 6.759], [-0.001, 6.262, 8.899], [-4.521, 6.234, 8.878], [-4.502, 12.514, 8.915], [-6.774, 7.915, 9.046], [-2.231, 1.597, 9.019], [-2.271, 7.929, 9.091], [0.031, 4.773, 11.121], [-4.534, 11.032, 11.155], [2.22, 3.223, 11.388], [-4.54, 4.7, 11.091], [-2.224, 3.32, 11.274], [-2.282, 9.549, 11.469], [-4.439, 6.626, 12.824], [4.351, 6.561, 13.027], [0.03, 6.522, 13.109], [-6.764, 7.897, 13.683], [-2.314, 1.929, 13.677], [-2.262, 7.991, 13.817], [0.578, 4.387, 15.325], [-5.667, 11.466, 15.469], [2.935, 7.362, 17.302], [-7.925, 8.438, 17.255], [-4.654, 9.624, 17.476], [-1.996, 10.56, 17.333], [-0.348, 6.192, 17.402], [-3.088, 5.384, 17.325], [0.623, 4.265, 19.393], [-1.041, 8.784, 19.427], [-6.837, 6.324, 19.48], [-4.024, 7.145, 19.495], [-5.637, 11.635, 19.422], [-2.762, 3.343, 19.39], [2.962, 7.453, 21.736], [-3.034, 5.268, 21.611], [-4.626, 9.631, 21.692], [-1.973, 10.571, 21.62], [-7.824, 8.316, 21.693], [-0.382, 6.238, 21.541], [0.604, 4.404, 23.825], [-0.752, 8.372, 23.961], [-6.932, 6.653, 23.97], [-4.15, 7.492, 23.913], [-5.6, 11.66, 23.786], [-2.481, 2.921, 24.014]]}}, {"contact_face": "(11-20)", "contact_strains_percent": [3.6, -5.5], "area_angstrom2": 85.4, "formula": "Cd39Sb32Se18Te21", "electron_barrier_eV": 0.35, "hole_barrier_eV": 0.75, "interface_energy_J_per_m2": 0.57, "k_mesh": [4, 2, 1], "largest_force_eV_per_angstrom": 0.098, "relaxation_settled": true, "thickest_mixed_layer_angstrom": 1.0, "contact_atoms": 32, "contact_atoms_over_3.6_angstrom_from_the_semiconductors": 25, "structure_from_the_learned_potential": {"lattice_angstrom": [[-4.501, 6.324, 0.0], [-9.002, -6.324, 0.0], [-2.826, -2.931, 41.971]], "species": ["Sb", "Sb", "Sb", "Sb", "Sb", "Sb", "Sb", "Te", "Te", "Te", "Cd", "Cd", "Cd", "Cd", "Cd", "Cd", "Se", "Se", "Se", "Te", "Te", "Te", "Cd", "Cd", "Cd", "Se", "Cd", "Se", "Cd", "Se", "Cd", "Cd", "Te", "Cd", "Te", "Cd", "Te", "Se", "Cd", "Se", "Cd", "Se", "Cd", "Cd", "Te", "Cd", "Te", "Cd", "Te", "Se", "Cd", "Se", "Cd", "Se", "Cd", "Cd", "Te", "Cd", "Te", "Cd", "Te", "Se", "Cd", "Se", "Cd", "Se", "Cd", "Te", "Cd", "Cd", "Cd", "Te", "Te", "Se", "Se", "Cd", "Se", "Cd", "Cd", "Cd", "Cd", "Cd", "Sb", "Te", "Te", "Te", "Sb", "Sb", "Sb", "Sb", "Sb", "Sb", "Sb", "Sb", "Sb", "Sb", "Sb", "Sb", "Sb", "Sb", "Sb", "Sb", "Sb", "Sb", "Sb", "Sb", "Sb", "Sb", "Sb", "Sb"], "cartesian_positions_angstrom": [[-11.73, -1.607, -17.292], [-6.021, 5.7, -17.214], [-10.19, 2.625, -17.118], [-7.519, 1.638, -17.109], [-9.066, -2.564, -16.906], [-4.202, 0.374, -16.891], [-4.614, 4.071, -15.268], [-2.195, 1.738, -13.78], [-6.748, -4.644, -13.806], [-6.802, 1.73, -13.636], [-13.459, -0.062, -13.427], [-4.457, 0.389, -12.951], [-9.063, 0.345, -12.789], [-11.284, -3.102, -11.389], [-6.76, -3.103, -11.454], [-6.714, 3.318, -11.301], [-4.476, 4.776, -11.16], [-4.515, -1.575, -11.213], [-9.009, -1.641, -11.122], [-2.256, 1.584, -9.063], [-6.726, -4.712, -9.086], [-6.756, 1.592, -9.036], [-4.48, 6.25, -8.931], [-4.506, -0.108, -8.938], [-8.999, -0.109, -8.888], [-9.007, -1.626, -6.711], [-11.271, -3.093, -6.779], [-4.502, -1.602, -6.731], [-6.743, -3.092, -6.78], [-4.5, 4.734, -6.731], [-6.746, 3.251, -6.763], [-9.002, -0.111, -4.5], [-2.25, 1.58, -4.5], [-4.501, -0.111, -4.5], [-11.252, 1.58, -4.5], [-4.501, 6.213, -4.5], [-6.751, 1.58, -4.5], [-9.002, -1.581, -2.25], [-11.252, -3.051, -2.25], [-4.501, -1.581, -2.25], [-6.751, -3.051, -2.25], [-4.501, 4.744, -2.25], [-6.751, 3.273, -2.25], [-9.002, -0.111, 0.0], [-2.25, 1.58, 0.0], [-4.501, -0.111, 0.0], [-11.252, 1.58, 0.0], [-4.501, 6.213, 0.0], [-6.751, 1.58, 0.0], [-9.002, -1.581, 2.25], [-11.252, -3.051, 2.25], [-4.501, -1.581, 2.25], [-6.751, -3.051, 2.25], [-4.501, 4.744, 2.25], [-6.751, 3.273, 2.25], [-9.002, -0.111, 4.5], [-2.25, 1.58, 4.5], [-4.501, -0.111, 4.5], [-11.252, 1.58, 4.5], [-4.501, 6.213, 4.5], [-6.751, 1.58, 4.5], [-8.998, -1.554, 6.767], [-11.245, -3.028, 6.733], [-4.496, -1.677, 6.652], [-6.79, -3.091, 6.776], [-4.521, 4.737, 6.753], [-6.727, 3.193, 6.813], [-6.686, 1.576, 9.131], [-13.569, -0.1, 8.977], [-4.485, -0.126, 8.782], [-8.982, -0.028, 8.982], [-2.286, 1.627, 8.998], [-6.799, -4.754, 9.052], [-4.583, 4.807, 11.289], [-4.368, -1.798, 10.874], [-6.666, 3.078, 11.627], [-9.006, -1.508, 11.251], [-11.284, -2.895, 11.17], [-6.742, -2.986, 11.266], [-9.187, -0.12, 13.549], [-4.289, -0.028, 12.778], [-0.049, 0.265, 13.256], [-6.647, 1.053, 13.678], [-6.742, -4.489, 13.66], [-2.306, 1.907, 13.537], [-7.391, 4.642, 14.727], [-6.95, -2.358, 16.233], [-8.779, 3.012, 16.574], [-10.359, -1.162, 16.202], [-13.071, -0.286, 16.283], [-5.712, 1.679, 16.32], [-3.005, 0.649, 16.421], [-7.986, -4.3, 18.144], [-6.631, -0.282, 18.42], [-4.995, 4.168, 18.413], [-1.733, 3.025, 18.191], [-9.417, 0.575, 18.495], [-3.312, -1.389, 18.612], [-8.872, 2.901, 20.662], [-2.894, 0.906, 20.668], [-10.381, -1.379, 20.435], [-7.029, -2.51, 20.64], [-5.596, 1.695, 20.633], [-4.065, 5.985, 20.487], [-4.984, 4.246, 22.685], [-8.05, -4.332, 23.029], [-6.542, -0.36, 22.872], [-3.261, -1.151, 22.835], [-1.882, 2.745, 23.083], [-9.302, 0.628, 22.856]]}, "structure_relaxed_in_r2scan": {"lattice_angstrom": [[-4.501, 6.324, 0.0], [-9.002, -6.324, 0.0], [-2.863, -2.917, 42.116]], "species": ["Sb", "Sb", "Sb", "Sb", "Sb", "Sb", "Sb", "Te", "Te", "Te", "Cd", "Cd", "Cd", "Cd", "Cd", "Cd", "Se", "Se", "Se", "Te", "Te", "Te", "Cd", "Cd", "Cd", "Se", "Cd", "Se", "Cd", "Se", "Cd", "Cd", "Te", "Cd", "Te", "Cd", "Te", "Se", "Cd", "Se", "Cd", "Se", "Cd", "Cd", "Te", "Cd", "Te", "Cd", "Te", "Se", "Cd", "Se", "Cd", "Se", "Cd", "Cd", "Te", "Cd", "Te", "Cd", "Te", "Se", "Cd", "Se", "Cd", "Se", "Cd", "Te", "Cd", "Cd", "Cd", "Te", "Te", "Se", "Se", "Cd", "Se", "Cd", "Cd", "Cd", "Cd", "Cd", "Sb", "Te", "Te", "Te", "Sb", "Sb", "Sb", "Sb", "Sb", "Sb", "Sb", "Sb", "Sb", "Sb", "Sb", "Sb", "Sb", "Sb", "Sb", "Sb", "Sb", "Sb", "Sb", "Sb", "Sb", "Sb", "Sb", "Sb"], "cartesian_positions_angstrom": [[-11.683, -1.605, -17.307], [-6.027, 5.712, -17.33], [-10.129, 2.629, -17.215], [-7.498, 1.678, -17.212], [-9.053, -2.599, -16.964], [-4.18, 0.35, -16.962], [-4.635, 4.122, -15.328], [-2.224, 1.737, -13.756], [-6.777, -4.638, -13.75], [-6.8, 1.674, -13.598], [-13.476, -0.058, -13.407], [-4.458, 0.38, -12.862], [-9.087, 0.345, -12.76], [-11.293, -3.09, -11.381], [-6.771, -3.092, -11.422], [-6.706, 3.305, -11.301], [-4.488, 4.776, -11.151], [-4.508, -1.603, -11.162], [-9.021, -1.644, -11.094], [-2.262, 1.585, -9.052], [-6.736, -4.716, -9.064], [-6.756, 1.588, -9.023], [-4.49, 6.243, -8.928], [-4.509, -0.115, -8.918], [-9.006, -0.111, -8.879], [-9.006, -1.622, -6.702], [-11.269, -3.082, -6.781], [-4.498, -1.606, -6.715], [-6.744, -3.08, -6.778], [-4.499, 4.735, -6.723], [-6.741, 3.259, -6.764], [-9.002, -0.111, -4.5], [-2.25, 1.58, -4.5], [-4.501, -0.111, -4.5], [-11.252, 1.58, -4.5], [-4.501, 6.213, -4.5], [-6.751, 1.58, -4.5], [-9.002, -1.581, -2.25], [-11.252, -3.051, -2.25], [-4.501, -1.581, -2.25], [-6.751, -3.051, -2.25], [-4.501, 4.744, -2.25], [-6.751, 3.273, -2.25], [-9.002, -0.111, 0.0], [-2.25, 1.58, 0.0], [-4.501, -0.111, 0.0], [-11.252, 1.58, 0.0], [-4.501, 6.213, 0.0], [-6.751, 1.58, 0.0], [-9.002, -1.581, 2.25], [-11.252, -3.051, 2.25], [-4.501, -1.581, 2.25], [-6.751, -3.051, 2.25], [-4.501, 4.744, 2.25], [-6.751, 3.273, 2.25], [-9.002, -0.111, 4.5], [-2.25, 1.58, 4.5], [-4.501, -0.111, 4.5], [-11.252, 1.58, 4.5], [-4.501, 6.213, 4.5], [-6.751, 1.58, 4.5], [-8.998, -1.558, 6.755], [-11.242, -3.028, 6.736], [-4.493, -1.676, 6.64], [-6.788, -3.079, 6.768], [-4.518, 4.728, 6.738], [-6.728, 3.199, 6.815], [-6.69, 1.573, 9.122], [-13.571, -0.123, 8.966], [-4.496, -0.135, 8.775], [-8.982, -0.038, 8.968], [-2.285, 1.614, 8.989], [-6.804, -4.77, 9.012], [-4.589, 4.771, 11.256], [-4.379, -1.822, 10.838], [-6.688, 3.073, 11.629], [-9.0, -1.526, 11.213], [-11.277, -2.886, 11.144], [-6.745, -3.019, 11.238], [-9.208, -0.104, 13.484], [-4.304, -0.039, 12.732], [-0.057, 0.283, 13.166], [-6.659, 1.042, 13.654], [-6.767, -4.53, 13.598], [-2.312, 1.894, 13.498], [-7.381, 4.66, 14.678], [-6.927, -2.305, 16.285], [-8.788, 3.028, 16.545], [-10.352, -1.154, 16.235], [-13.03, -0.261, 16.34], [-5.707, 1.662, 16.293], [-3.035, 0.651, 16.378], [-7.958, -4.27, 18.196], [-6.616, -0.31, 18.441], [-5.028, 4.172, 18.43], [-1.713, 3.031, 18.217], [-9.394, 0.588, 18.508], [-3.333, -1.354, 18.604], [-8.892, 2.925, 20.697], [-2.881, 0.918, 20.676], [-10.399, -1.38, 20.447], [-7.003, -2.499, 20.69], [-5.549, 1.676, 20.734], [-4.077, 5.973, 20.519], [-4.95, 4.209, 22.721], [-8.08, -4.338, 23.096], [-6.539, -0.317, 22.959], [-3.221, -1.142, 22.872], [-1.901, 2.785, 23.159], [-9.305, 0.652, 22.872]]}}], "notes_on_the_results": {"notes": ["at electron barriers under 0.14 eV the Fermi level is inside r²SCAN's own conduction band, whose electrons may hold the barrier up", "the search could add or remove atoms at the chemical potentials given, as if from a reservoir, and the interface energy includes what that gained; had the two crystals been their only source, with pure elements left over or the alloy's proportions shifted, the same cells would give 0.56 J/m², or less if those elements reacted in turn"]}, "run_times": ["structure search with the learned potential PET-MAD, 4 runs (73 to 164 atoms): 419 to 578 s each on 16 vCPUs (AMD EPYC, Intel Xeon).", "r²SCAN relaxation in our DFT code (164 atoms): 606 s on 60 vCPUs (Intel Xeon).", "r²SCAN single point in our DFT code (164 atoms): 506 s on 60 vCPUs (AMD EPYC).", "r²SCAN relaxation in our DFT code, 3 runs (73 to 117 atoms): 84 to 194 s each on 16 vCPUs (AMD EPYC, Intel Xeon).", "r²SCAN single point in our DFT code, 3 runs (73 to 117 atoms): 174 to 452 s each on 16 vCPUs (AMD EPYC, Intel Xeon)."]}